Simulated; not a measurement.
{"formula": "Ca3Ti5O12", "space_group": "C2/c", "property": "relaxed structure and formation energy", "method": {"name": "r²SCAN+U (U = 1.4 eV on Ti)", "program": "dft", "known_error": "On oxides and halides with a U in our tests, it missed measured formation enthalpies by 0.03 eV per atom and volumes by 1% on average. Its competing phases and elements may have used any of our builds. Put on one zero, their energies agreed within 0.13 meV per atom in nine of ten, but about one magnetic run in fifty ended in another state."}, "notes": ["A learned potential took the relaxation's first steps, and DFT finished it. No distortion of lower symmetry was looked for, except any that an order of spins or orbitals brings, so the crystal may be unstable against one.", "The hull is built from a list of measured and predicted phases of these elements, in the same method. Most of those were relaxed by a learned potential and then loosely by DFT, which in a few left the potential's cell as it was.", "The energies of the metals with a U, and of O₂, F₂ and Cl₂, each have a shift that is fitted to measured formation enthalpies.", "A label such as Ca1 counts that element's sites, in the structure's order.", "The crystal's structure is within 0.1 Å of space group R-3c.", "The formation energy is relative to fcc Ca, Ti's fitted energy and O₂'s fitted energy.", "Our list of phases has no other structure of this formula, so none was compared.", "In our tests on six oxides and oxyhalides of Ti or V with one d electron, the gap in r²SCAN with a U was 0.1 to 0.7 eV too narrow in three, but about 0.8 too wide in the three whose measured gaps are only 0.1 to 0.2 eV.", "r²SCAN+U can choose the wrong magnetic order, or give one to a crystal that really has none.", "A U can give moments to a compound with one d electron that really has none, as it does the metal SrVO₃, and VO₂, whose ions really pair.", "With a U, an order of the d orbitals can distort a crystal far more than it really does."], "caution": "Some of these results are doubtful; see the notes after them.", "values": {"formation_energy_eV_per_atom": -3.368, "energy_above_hull_meV_per_atom": 9, "band_gap_eV": 1.47, "gap_is_direct": false, "least_direct_gap_eV": 1.49, "density_g_per_cm3": 3.67, "volume_Å3_per_atom": 12.46, "magnetic_order": "antiferromagnetic", "kind_of_order_is_decided_in_this_method": false, "net_moment_μB_per_formula_unit": 0.0, "dimensions_of_bonding": 3, "is_polar": false, "nearest_neighbours_Å": {"Ti–O": 1.81, "Ca–O": 2.41}, "neighbours": {"Ca1, Ca2, Ca3 and Ca4": "8 O at 2.41 to 2.57 Å", "Ti1, Ti2, Ti3 and Ti4": "6 O at 2.00 to 2.09 Å [TiO₆ octahedron, angles 86 to 94°]", "Ti5, Ti6 and Ti7": "4 O at 1.81 to 1.85 Å [TiO₄ tetrahedron, angles 100 to 115°]", "O1, O2, O4, O5, O6, O7, O9 and O12": "2 Ti (1 at 1.81 to 1.82 and 1 at 2.08 to 2.09 Å) (128 to 130° apart) and 2 Ca at 2.41 to 2.55 Å", "O3, O8, O10 and O11": "2 Ti at 1.84 to 2.01 Å (131° apart) and 2 Ca at 2.43 to 2.57 Å"}, "shortest_distances_of_other_pairs_Å": {"Ca–Ti": 3.14, "Ti–Ti": 3.5, "Ca–Ca": 3.84}, "lowest_mixture_of_other_formulas": [{"formula": "CaTiO3", "space_group": "Pnma", "share_of_atoms": 0.625, "formation_energy_eV_per_atom": -3.455, "structure_is_from": "the Materials Project"}, {"formula": "Ti3O5", "space_group": "Cmc2_1", "share_of_atoms": 0.2, "formation_energy_eV_per_atom": -3.22, "structure_is_from": "our own calculations"}, {"formula": "CaTi2O4", "space_group": "Cmcm", "share_of_atoms": 0.175, "formation_energy_eV_per_atom": -3.281, "structure_is_from": "the Materials Project"}], "energy_above_that_mixture_meV_per_atom": 9}, "structure": {"cell": {"a": 12.593, "b": 17.816, "c": 10.891, "beta": 125.3}, "sites": [["Ca", "4e", 0, 0.1244, 0.25], ["Ca", "4e", 0, 0.6251, 0.25], ["Ca", "8f", 0.0616, 0.1871, 0.6249], ["Ca", "8f", 0.1871, 0.437, 0.3758], ["Ti", "4a", 0, 0, 0], ["Ti", "4b", 0, 0.5, 0], ["Ti", "4c", 0.25, 0.25, 0], ["Ti", "4d", 0.25, 0.25, 0.5], ["Ti", "8f", 0.0621, 0.3118, 0.1254], ["Ti", "8f", 0.1888, 0.0624, 0.8743], ["Ti", "8f", 0.249, 0.1247, 0.2474], ["O", "8f", 0.0079, 0.4067, 0.1208], ["O", "8f", 0.0541, 0.2384, 0.4145], ["O", "8f", 0.08, 0.0992, 0.097], ["O", "8f", 0.086, 0.293, 0.9789], ["O", "8f", 0.1112, 0.0098, 0.4146], ["O", "8f", 0.1356, 0.4494, 0.7075], ["O", "8f", 0.1375, 0.1568, 0.8807], ["O", "8f", 0.1378, 0.4591, 0.9804], ["O", "8f", 0.1469, 0.0608, 0.6846], ["O", "8f", 0.1834, 0.2989, 0.8015], ["O", "8f", 0.2109, 0.3079, 0.3202], ["O", "8f", 0.233, 0.1473, 0.3976]], "relaxed_in": "r²SCAN+U (U = 1.4 eV on Ti)", "before_relaxation": {"source": "a calculated one from the Alexandria database", "space_group": "Ia-3d", "cell": {"a": 12.655}, "sites": [["Ca", "24c", 0.125, 0, 0.25], ["Ti", "16a", 0, 0, 0], ["Ti", "24d", 0.375, 0, 0.25], ["O", "96h", 0.0316, 0.0505, 0.6498]]}}, "notes_on_the_results": {"notes": ["The crystal's relaxation began in space group Ia-3d with 80 atoms in the primitive cell, and didn't keep that symmetry.", "Through its 8 O, each Ca shares edges with 4 Ca and 6 Ti, and corners with 4 Ti. Through its 4 to 6 O, each Ti shares edges with 2 to 6 Ca, and corners with 0 to 4 Ca and 4 to 6 Ti (Ti–O–Ti 128 to 131°).", "The Ti₃O₅ in the mixture lies 24 meV per atom below a measured form, which is in space group C2/m (COD 2310725).", "The magnetic order is undecided, since the lowest states are too close to rank with confidence.", "Occupations of the d shells' natural orbitals, out of 1 for each spin, with U = 1.4 eV on Ti: Ti4, majority 0.95, 0.24, 0.19, 0.11 × 2 and minority 0.22, 0.19, 0.10 × 2, 0.07; Ti2, majority 0.95, 0.24, 0.19, 0.11 × 2 and minority 0.22, 0.19, 0.10 × 2, 0.07; Ti3, majority 0.96, 0.24, 0.20, 0.11 × 2 and minority 0.22, 0.19, 0.10 × 2, 0.07; Ti1, majority 0.95, 0.24, 0.19, 0.11 × 2 and minority 0.22, 0.19, 0.10 × 2, 0.07. Other sites are left out.", "The electrons with a U may settle in several states, and this is the lowest that a search found in this cell. The orbitals with a U have less symmetry than the starting structure, and the atoms were free to follow.", "The band gap is indirect, from the zone-boundary point k = (0.5, 0.5, −0.5) to Γ. The least direct gap lies at Γ. Here k is in the reciprocal axes of the conventional cell."]}, "run_times": {"relaxation_and_ground_state": ["The learned potential PET-MAD, first guess at the structure, which DFT may not use (80 atoms): 17 s on 4 vCPUs (AMD EPYC).", "r²SCAN+U single point (80 atoms, 3×3×3 k-mesh, spin-polarised): 6 s on one H100 GPU.", "r²SCAN+U search for the lowest filling of the orbitals (80 atoms, 2×2×2 k-mesh, spin-polarised, light settings): 34 min on 32 vCPUs (AMD EPYC).", "r²SCAN+U search for the lowest filling of the orbitals (80 atoms, 8 k-points, spin-polarised, light settings): 15 s on one H100 GPU.", "r²SCAN+U single point, 44 runs (spin-polarised): from 38 s (80 atoms, 8 k-points, light settings) to 11 min (160 atoms, 4 k-points, light settings) on 16 vCPUs, summing to 82 min.", "r²SCAN+U single point, 24 runs (80 atoms): from 81 s (8 k-points, spin-polarised, light settings) to 7.0 min (18 k-points, spin-polarised) on 4 vCPUs, summing to 78 min.", "r²SCAN+U single point, 3 runs (spin-polarised, light settings): from 5 s (80 atoms, 8 k-points) to 7 s (160 atoms, 4 k-points) on one H100 GPU, summing to 16 s.", "r²SCAN+U relaxation (80 atoms, 3×3×3 k-mesh, spin-polarised, 16 steps): 25 s on one H100 GPU.", "r²SCAN+U relaxation, 6 runs (80 atoms, spin-polarised): from 4.7 min (48 k-points, 3 steps) to 11 min (18 k-points, 16 steps) on 16 vCPUs (AMD EPYC), summing to 46 min.", "r²SCAN+U search for the lowest filling of the orbitals, with its SCF unconverged (80 atoms, 8 k-points, spin-polarised, light settings): 43 min on 4 vCPUs (AMD EPYC).", "r²SCAN+U single point with band energies (80 atoms, 48 k-points, bands at 37 k-points, spin-polarised): 4.0 min on 16 vCPUs (AMD EPYC).", "r²SCAN+U single point with band energies (80 atoms, 48 k-points, bands at 29 k-points, spin-polarised): 9 s on one H100 GPU.", "Together these used 61 vCPU-hours and 72 s of an H100."]}}